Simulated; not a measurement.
{"film": "RhAl", "face": "RhAl(110)", "precursor": "Rh(CH2CHCH2)(CO)2", "co_reactants": ["Al(C2H5)3"], "about": "A calculated cycle of thermal atomic layer deposition (ALD), in growth on one face of the film itself, so it says nothing of nucleation on another material. Its values are calculated, and use a measurement only where they say so. The precursor and the process may never have been tried, and volatility wasn't calculated. * marks an adsorbed species, (g) a gas and (s) a solid. Formulas show which atoms are joined, and no multiple bonds.", "caveat": "In rev-vdW-DF2's tests of this slab with Cl, CO and an adatom, a finer k-mesh than the energies' moved an energy of adsorption by up to 0.04 eV (2.3%), a wider cell (where the site was the same) by 0.009 eV (0.5%), and more held layers by 0.06 eV (3.7%), where the percentages are of those energies' mean size.", "series": ["Thermal ALD on RhAl(110) with Al(C2H5)3, in which the metal's precursor changes", "Thermal ALD on RhAl(110) from Rh(CH2CHCH2)(CO)2, in which the co-reactant changes", "Thermal ALD from Rh(CH2CHCH2)(CO)2 and Al(C2H5)3, in which the film or its face changes"], "conditions": "Rh(CH2CHCH2)(CO)2 at 10 Pa for 2 s, then Al(C2H5)3 at 100 Pa for 10 s, each followed by 5 s in vacuum. Single Al(C2H5)3 units are in equilibrium with larger molecules, which are taken to land as such units with no barrier.", "method": {"slab": "The slab was cut from the crystal at rev-vdW-DF2's lattice (a = 2.990 Å), and is 6.4 Å thick, with its lowest 50% of atoms held and Al and Rh outermost. In rev-vdW-DF2 it had the lowest surface energy of 8 endings of 5 low-index faces that aren't polar, each in its smallest cell, at chemical potentials midway between those of the film's equilibria with its two neighbouring solids.", "dft": "Plane-wave PAW DFT in our DFT code. Each adsorbed fragment and each step was calculated alone on a slab about 11 to 14 Å wide. Learned potentials proposed poses and paths, and rev-vdW-DF2 gave the structures and the adsorbates' harmonic vibrations. r²SCAN+rVV10, optB88-vdW and RPBE are single points on those. optB88-vdW is close kin to rev-vdW-DF2, so their agreement shows little. RPBE has no dispersion, and can leave a molecule unbound on those structures, which acts as a false barrier to its landing, so its kinetics means little for bulky precursors.", "network": "The steps were listed by rule: the loss of each ligand, the scissions of small fragments, chosen transfers of H and of ligands, and the ways to volatile products. A step outside that list may be faster. A metal complex or silane that any of our cycles doses is taken only in the pose in which it lands, even where a step makes it on the face. Some have a form that is lower by 0.2 to about 2 eV, so such a step can be far too slow. A larger ligand breaks down only by the one or two routes that a rough search with the learned potential PET-MAD found easiest, and takes H in one order. That choice matters: for one Ru precursor, adding other cycles' carbon fragments cut the growth 7 to 600 times, and the precursor's own deposition thousands of times. The co-reactant by itself runs on all this cycle's steps, which depend on the precursor's ligands, so its own deposit, and whether growth counts as self-limited, can differ greatly between cycles on one face.", "rates": "Harmonic transition-state theory, on the adsorbates' own modes less a saddle's lowest, with those under 50 cm⁻¹ raised to that, and ideal gases with their full entropy. There's no tunnelling, and equivalent paths count once. Diffusion and a molecule's landing in its adsorbed state are assumed to have no barrier. An atom joins or leaves a solid, with no barrier, as a bare adatom. On a flat face a lone one usually lies well above the solid, so the last ligand may leave more easily at a real step or island. A metal atom can also do so with one of the face's O, as at a kink, and in a further run with one halogen. Either can give etching, which may or may not be real. Where DFT's layers of a compound film's own elements, or of Al or Zn, gather into islands, atoms also pass straight between those and the solids, which can speed etching as well as growth, though a step's values are a lone adatom's. Other atoms first have to leave theirs.", "simulation": "Our own mean-field rate equations, with 15 sites a nm² and nothing fitted to measurements, ran from the clean face for up to 100 cycles. Residues can go on building up for thousands, so even a growth that isn't marked as still changing may later fall, or stop. By-products never return, one with a metal, Si or B but no C or H leaves no faster than its vapour pressure in that functional allows (where it isn't also a reactant, and the calculated solids and 100 Pa of O2 can make it up; RPBE's is often many powers of ten above the others', and can give false etching), and the face keeps its structure. In a cycle, residues stay on top and block the face, and a solid that their chemical potentials favour is only noted. The precursor was also run by itself, on the steps that all its cycles on this face share, and once more with its metal's carbides, nitrides, oxides and phosphides free to grow and one atomic layer of the film within reach. Any carbon of its own can also become graphite, with no barrier, in a third such run, and in no other. In those three its own O, and its N except on a nitride, are crowded as its other fragments are. No other solid has a surface of its own, so the model can miss the growth of an oxide that ends a real window. The cycles ended sooner only where they repeated exactly, or were very slow to integrate. Any others are marked as still changing if their deposit varied by over 5% plus 0.005 atoms a nm² in the last 30, unless they swing. A swing's mean can depend on the time steps. The metal and each calculated compound of the film's two elements can grow, with no barrier to nucleation or to mixing, though a bare metal atom reaches a compound only through its pure solid, and one atomic layer of the earlier film can react in each cycle, or in the whole of a reactant's run by itself. Many windows rest on that depth. Bare foreign adatoms that are under 1e-20 a site name no solid, unless the face also holds islands of them, or bare carbon chains.", "crowding": "A fragment's binding weakens as in DFT's layers of it, or of one with the same two or more atoms other than H, and steeply beyond the densest, which a small cell can make too sharp for a large ligand. Any other, and NH3, is raised by the layer's spreading pressure times its van der Waals footprint, and if it's volatile by at most its binding. Any attraction in DFT's layers is left out, unless single atoms gather into islands. A gas with a calculated vapour pressure counts as volatile above 1e-4 Pa, a sharp switch that can itself start or stop the growth. Only this cycle's own layers lend their curves, so another cycle on this face may crowd the same fragment differently. A molecule that may lie on top of the layer takes almost no room, so one that evaporates slowly can pile up past a layer. A metal complex's saddle is raised as its reactants are, and any other by the mean of its two sides. There are no hydrogen bonds between unlike species, so NH3 and H2O are hindered too much. In 5678 of our rev-vdW-DF2 calculations of a fragment or a saddle in a layer of another, made after this rule was chosen, the mean rise was 0.52 eV, and 0.80 eV by this rule, whose mean error was 0.50 eV (77% of the rises' mean size). 40% of those layers were of O, CO, Cl or F, and 75% on pure metals. A full layer can jam, since a step's products need their whole size in it, which can give a false lack of growth. Growth can be very sensitive to those sizes: making one residue 7% smaller cut one cycle's a hundredfold, and giving fragments that differ only in H their own sizes, in place of one, moved some onsets by over 200 K, in several functionals alike. The model also assumes that H crowds only H, that bare metal atoms crowd only each other, that a co-reactant's own O, N, halogen, Si, B, Al or Zn species crowd only each other (but for O beside a halide or oxide precursor), and that all the rest crowd each other. In DFT's layers those groups do crowd each other. The assumption stands in for a real layer's defects and for reactions on top of it, so the groups' amounts can add up to more than a real face holds. One further run has a single group. Where a layer was calculated in two cells, and its lone fragment binds more strongly in the wider one than in the narrower, that gain is left out, as is any smaller repulsion."}, "checks_against_measurements": ["This model missed our pass mark against published processes (70% of each outcome right, and temperatures within 50 K, better than guessing their median and 75% in order). So did an earlier version, whose cases guided its changes. It ran at its own doses, on flat faces, and is fitted to no case, but wasn't built blind to any. Growth counted, self-limited or not, at any temperature that the paper tried, unless one foreign solid stayed favoured. The figures are rev-vdW-DF2's. Its new cases are too few for a pass. Of 6 processes that grew the metal, it grew it in 3, but all of those are just old cases with one more dose. In 6 that grew an oxide or a nitride, it grew no metal, but nothing else either. For 7 precursors, its temperatures of decomposition were a mean 219 K from the published ones (42% of the absolute temperature; +162 K with its sign), or 120 K (23%; +40 K) if their carbon can become graphite, against 85 K for guessing their median. Many of the published ones are only upper bounds, and one is disputed. On the old cases, which are no test of the changes, it grew the metal in 19 of the 24 that did (RPBE in 4, and rev-vdW-DF2 in 2 if every adsorbate crowds every other), and wrongly in 3 of the 11 that didn't. It was off by 78 K (16%; +58 K) in 18 lowest reported temperatures of growth, against 47 K for guessing, and by 267 K (50%; +255 K) in 8 of decomposition, or 126 K (24%; +37 K) with graphite, against 86 K. Temperatures outside 50 to 650 °C count as those ends, and without graphite 9 of the 15 precursors didn't decompose below 650 °C. Most of the processes that grew the metal burn the ligands of Ru, Rh or Ir, and none confirms the model's growth from a chloride, or of a silicide or an aluminide.", "Against the tabulated enthalpies of 26 whole reactions of 12 precursors (halides, carbonyls and RuO₄), for each molecule of precursor, the mean absolute error was 1.57 eV (47% of the mean size) in rev-vdW-DF2, 1.59 (47%) in r²SCAN+rVV10, 1.94 (57%) in optB88-vdW and 1.76 (52%) in RPBE. Every one was too far uphill in every method, so the methods' spread doesn't show this error. VASP repeated three of them in all but RPBE, and was a further 0.05 to 0.36 eV uphill (2% to 13% of the error). In rev-vdW-DF2, 93 differences between them of over 0.3 eV (5.1 on average) were 15% off, and 95% had the right sign. So rev-vdW-DF2 missed our pass mark (0.5 eV and 15%). For 3 that burn two precursors' ligands, the mean absolute error was 5.53 eV (8.9% of the mean size) in rev-vdW-DF2, 4.46 (7.1%) in r²SCAN+rVV10, 5.67 (9.1%) in optB88-vdW and 4.88 (7.8%) in RPBE. So rev-vdW-DF2 missed our pass mark (the same).", "Against 15 barriers of small molecules on Ru, Rh, Ir and NiAl, derived from measurements (three are those of functionals that match molecular beams, one of them RPBE), the mean absolute error was 0.41 eV (46% of the mean size) in rev-vdW-DF2, 0.50 (55%) in r²SCAN+rVV10, 0.35 (39%) in optB88-vdW and 0.16 (18%) in RPBE. On average rev-vdW-DF2 put the 7 from the gas 0.56 eV (77%) too low, the 5 splittings on the surface 0.29 eV (31%) too low and the 3 recombinations 0.28 eV (22%) too high. In rev-vdW-DF2, 29 differences between them of over 0.2 eV (0.87 on average) were 58% off, and 86% had the right sign. So rev-vdW-DF2 missed our pass mark (0.2 eV and 25%, with differences under 50% off and 85% right in sign). RPBE met it. Trends between faces are barely tested. No measured case had a halogen, a precursor or a large ligand, or was on Mo or a silicide.", "Against 9 binding energies of H, O and small molecules on Ru, Rh and Ir, derived from measurements, the mean absolute error was 0.33 eV (29% of the mean size) in rev-vdW-DF2, 0.49 (43%) in r²SCAN+rVV10, 0.33 (29%) in optB88-vdW and 0.29 (25%) in RPBE. In rev-vdW-DF2, all of them were too strong. RPBE's error is mostly that of NH₃ and two alkanes, which it binds too weakly or not at all. In rev-vdW-DF2, 7 differences between them of over 0.2 eV (0.61 on average) were 25% off, and 100% had the right sign. So rev-vdW-DF2 missed our pass mark (0.2 eV and 25%, with differences under 50% off and 85% right in sign). Trends between faces are barely tested. No measured case had a halogen, a precursor or a large ligand, or was on Mo or a compound."], "this_network": {"fragments": 53, "steps": {"with a saddle": 81, "with an estimated top": 1}, "layers": 14}, "how_steps_are_given": "Each functional's list is the reaction energy and the barrier (electronic, in eV), and log10 of the rate constant per second at 200, 300 and 400 °C. All are for the bare face, and count from reactants that lie apart, so crowding changes them. A rate is the constant times each reactant's coverage, and a landing's is for one site at its dose's pressure. The bonds and the prefactor are rev-vdW-DF2's, and the prefactor goes with the electronic barrier at 300 °C. The lists of fastest steps rank only scissions, chosen transfers and desorption, and not additions or most other reverse steps, which may be faster.", "cycle": {"simulation": "rev-vdW-DF2's at 400 °C", "outcome": "no growth of RhAl, with solid C favoured; the co-reactant by itself, from the clean face, goes on depositing its own metal", "route": "A closed route for one unit of film, which doesn't run at any useful rate. It's pieced together from the commonest steps in any of that simulation's cycles, with a preference for taking up a co-reactant and for ordinary by-products.", "net": {"reaction": "Al(C2H5)3(g) + Rh(CH2CHCH2)(CO)2(g) → RhAl(s) + CH3CHCH2(g) + 3 C2H4(g) + 2 CO(g) + H2(g)", "electronic energy, and free energy at 200, 300 and 400 °C with each gas at 1 bar, in eV": {"rev-vdW-DF2": [1.18, -2.39, -3.05, -3.69], "r²SCAN+rVV10": [1.35, -2.22, -2.88, -3.52], "optB88-vdW": [1.22, -2.35, -3.01, -3.65], "RPBE": [0.95, -2.63, -3.28, -3.93]}, "agreement": "The functionals agree on the sign at 300 °C, where they differ by up to 0.40 eV, or 13% of its mean size.", "by_other_methods": {"about": "Enthalpy at 298 K, partly from measurement. The gases and the solid's free atoms are in each method, in Gaussians, with rev-vdW-DF2's vibrations. The atoms condense by their elements' measured enthalpies of sublimation (CRC Handbook, 2000), and a compound forms from its elements in rev-vdW-DF2. It has no spin–orbit coupling, whose lowering of a heavy atom would put deposition further downhill. No rate or simulation uses it. Against the tabulated enthalpies of 12 reductions of gaseous halides and oxides by H₂, the mean absolute error was 0.46 eV (20% of the mean size) in ωB97M-V, 0.55 (23%) in ωB97M(2) and 0.35 (15%) in CCSD(T). So ωB97M-V missed our pass mark (0.5 eV and 15%). On the 26 reactions by which the slabs' methods were checked, the mean absolute error was 0.72 eV (21% of the mean size) in ωB97M-V, 0.85 (25%) in ωB97M(2) and 0.32 (9.4%) in CCSD(T). On the 3 that burn ligands, the mean absolute error was 1.68 eV (2.7% of the mean size) in ωB97M-V, 1.68 (2.7%) in ωB97M(2) and 0.32 (2.1%) in CCSD(T) (on the 1 that gave a value). No scored case had Rh or Ir.", "enthalpy_at_25_°C_eV": {"CCSD(T)": 0.08, "ωB97M-V": -0.06, "ωB97M(2)": 0.55}}}, "doses": [{"dose": "Rh(CH2CHCH2)(CO)2", "sum": "Rh(CH2CHCH2)(CO)2(g) + Al(C2H5)* → RhAl(s) + CH3CHCH2(g) + C2H4(g) + 2 CO(g)", "steps": [{"step": "Rh(CH2CHCH2)(CO)2(g) → Rh(CH2CHCH2)(CO)2*", "rev-vdW-DF2": [-2.96, 0.0, 3.8, 3.7, 3.7], "r²SCAN+rVV10": [-3.33, 0.0, 3.8, 3.7, 3.7], "optB88-vdW": [-2.89, 0.0, 3.8, 3.7, 3.7], "RPBE": [-1.47, 0.0, 3.8, 3.7, 3.7]}, {"step": "Rh(CH2CHCH2)(CO)2* → Rh(CH2CHCH2)(CO)* + CO*", "rev-vdW-DF2": [-0.41, 0.28, 10.0, 10.5, 10.9], "r²SCAN+rVV10": [-0.46, 0.27, 10.1, 10.6, 11.0], "optB88-vdW": [-0.42, 0.26, 10.2, 10.7, 11.1], "RPBE": [-0.52, 0.2, 10.9, 11.3, 11.5], "bonds_at_the_saddle": "Rh–C 2.88 Å", "log10_prefactor": 13.0}, {"step": "Rh(CH2CHCH2)(CO)* → Rh(CH2CHCH2)* + CO*", "rev-vdW-DF2": [0.36, 0.7, 5.4, 6.6, 7.5], "r²SCAN+rVV10": [0.35, 0.63, 6.1, 7.2, 8.0], "optB88-vdW": [0.35, 0.75, 4.8, 6.2, 7.1], "RPBE": [0.2, 0.92, 3.1, 4.7, 5.8], "bonds_at_the_saddle": "Rh–C 2.52 Å", "log10_prefactor": 12.8}, {"step": "Rh(CH2CHCH2)* → Rh* + CH2CHCH2*", "note": "Its top is the highest of several saddles.", "rev-vdW-DF2": [0.28, 1.02, 2.6, 4.4, 5.7], "r²SCAN+rVV10": [0.32, 1.06, 2.2, 4.1, 5.4], "optB88-vdW": [0.31, 1.02, 2.7, 4.4, 5.7], "RPBE": [0.49, 1.31, -0.5, 1.9, 3.5], "bonds_at_the_saddle": "Rh–C 3.11 Å", "log10_prefactor": 13.4}, {"step": "Al(C2H5)* → Al* + C2H5*", "rev-vdW-DF2": [0.88, 1.36, -1.9, 0.6, 2.3], "r²SCAN+rVV10": [1.0, 1.44, -2.7, -0.2, 1.6], "optB88-vdW": [0.92, 1.38, -2.1, 0.3, 2.1], "RPBE": [1.27, 1.83, -6.9, -3.6, -1.3], "bonds_at_the_saddle": "Al–C 2.69 Å", "log10_prefactor": 12.5}, {"step": "C2H5* → C2H4* + H*", "rev-vdW-DF2": [-0.51, 0.48, 8.2, 8.9, 9.3], "r²SCAN+rVV10": [-0.65, 0.41, 8.9, 9.5, 9.9], "optB88-vdW": [-0.4, 0.6, 6.9, 7.8, 8.5], "RPBE": [-0.33, 0.62, 6.6, 7.6, 8.3], "bonds_at_the_saddle": "C–H 1.35 Å", "log10_prefactor": 13.1}, {"step": "CH2CHCH2* + H* → CH3CHCH2*", "rev-vdW-DF2": [0.12, 0.78, 4.6, 6.1, 7.2], "r²SCAN+rVV10": [0.17, 0.81, 4.3, 5.9, 7.0], "optB88-vdW": [0.03, 0.81, 4.3, 5.9, 7.0], "RPBE": [-0.07, 0.76, 4.9, 6.3, 7.4], "bonds_at_the_saddle": "C–H 1.55 Å", "log10_prefactor": 13.0}, {"step": "CH3CHCH2* → CH3CHCH2(g)", "rev-vdW-DF2": [1.03, 1.03, 6.9, 8.6, 9.8], "r²SCAN+rVV10": [1.19, 1.19, 5.1, 7.2, 8.6], "optB88-vdW": [0.98, 0.98, 7.4, 9.0, 10.2], "RPBE": [0.2, 0.2, 13.0, 13.1, 13.1], "log10_prefactor": 17.7}, {"step": "C2H4* → C2H4(g)", "rev-vdW-DF2": [1.1, 1.1, 5.1, 6.9, 8.2], "r²SCAN+rVV10": [1.27, 1.27, 3.3, 5.5, 7.0], "optB88-vdW": [1.03, 1.03, 5.8, 7.6, 8.8], "RPBE": [0.45, 0.45, 12.0, 12.7, 13.1], "log10_prefactor": 16.6}, {"step": "CO* → CO(g)", "times": "2", "rev-vdW-DF2": [1.88, 1.88, -3.6, -0.3, 2.0], "r²SCAN+rVV10": [2.06, 2.06, -5.5, -1.9, 0.7], "optB88-vdW": [1.81, 1.81, -2.9, 0.3, 2.5], "RPBE": [1.52, 1.52, 0.2, 2.9, 4.7], "log10_prefactor": 16.3}, {"step": "Rh* → Rh(s)", "reaction_energy_eV": {"rev-vdW-DF2": -1.04, "r²SCAN+rVV10": -1.07, "optB88-vdW": -0.93, "RPBE": -0.76}}, {"step": "Rh(s) + Al* → RhAl(s)", "reaction_energy_eV": {"rev-vdW-DF2": -1.54, "r²SCAN+rVV10": -1.76, "optB88-vdW": -1.51, "RPBE": -1.76}}]}, {"dose": "Al(C2H5)3", "sum": "Al(C2H5)3(g) → Al(C2H5)* + 2 C2H4(g) + H2(g)", "steps": [{"step": "Al(C2H5)3(g) → Al(C2H5)3*", "rev-vdW-DF2": [-1.74, 0.0, 4.9, 4.8, 4.8], "r²SCAN+rVV10": [-1.99, 0.0, 4.9, 4.8, 4.8], "optB88-vdW": [-1.72, 0.0, 4.9, 4.8, 4.8], "RPBE": [-0.16, 0.0, 0.1, -0.1, -0.2]}, {"step": "Al(C2H5)3* → Al(C2H5)2* + C2H5*", "rev-vdW-DF2": [-0.13, 10.1, 10.5, 10.8], "r²SCAN+rVV10": [-0.16, 0.14, 11.1, 11.4, 11.5], "optB88-vdW": [-0.06, 0.29, 9.5, 10.0, 10.4], "RPBE": [-0.29, 0.36, 8.8, 9.4, 9.9], "bonds_at_the_saddle": "Al–C 2.68 Å", "log10_prefactor": 12.6}, {"step": "Al(C2H5)2* → Al(C2H5)* + C2H5*", "rev-vdW-DF2": [-0.21, 0.2, 11.2, 11.5, 11.7], "r²SCAN+rVV10": [-0.13, 0.22, 10.9, 11.2, 11.5], "optB88-vdW": [-0.22, 0.16, 11.6, 11.8, 12.0], "RPBE": [-0.33, 0.22, 10.9, 11.2, 11.5], "bonds_at_the_saddle": "Al–C 2.61 Å", "log10_prefactor": 13.2}, {"step": "C2H5* → C2H4* + H*", "times": "2", "values": "as above"}, {"step": "C2H4* → C2H4(g)", "times": "2", "values": "as above"}, {"step": "2 H* → H2*", "rev-vdW-DF2": [0.47, 0.48, 7.8, 8.9, 9.7], "r²SCAN+rVV10": [0.49, 0.49, 7.6, 8.8, 9.6], "optB88-vdW": [0.45, 0.48, 8.0, 9.1, 9.9], "RPBE": [0.43, 0.45, 8.3, 9.3, 10.0], "bonds_at_the_saddle": "H–H 1.18 Å", "log10_prefactor": 13.2}, {"step": "H2* → H2(g)", "rev-vdW-DF2": [0.52, 0.52, 9.4, 10.3, 10.9], "r²SCAN+rVV10": [0.71, 0.71, 7.3, 8.5, 9.4], "optB88-vdW": [0.41, 0.41, 10.5, 11.2, 11.6], "RPBE": [0.3, 0.3, 11.7, 12.1, 12.5], "log10_prefactor": 14.8}]}]}, "competing_reactions": {"fastest_steps_of_each_reactant_and_ligand": {"Rh(CH2CHCH2)(CO)2*": [{"step": "Rh(CH2CHCH2)(CO)2* → Rh(CH2CHCH2)(CO)* + CO*", "values": "as above"}, {"step": "Rh(CH2CHCH2)(CO)2* → Rh(CO)2* + CH2CHCH2*", "rev-vdW-DF2": [-0.3, 0.53, 8.6, 9.5, 10.1], "r²SCAN+rVV10": [-0.29, 0.51, 8.8, 9.6, 10.2], "optB88-vdW": [-0.26, 0.51, 8.8, 9.6, 10.2], "RPBE": [-0.15, 0.77, 6.0, 7.3, 8.3], "bonds_at_the_saddle": "Rh–C 2.81 Å", "log10_prefactor": 14.1}, {"step": "Rh(CH2CHCH2)(CO)2* + H* → Rh(CO)2* + CH3CHCH2*", "note": "Its top is the highest of several saddles.", "rev-vdW-DF2": [-0.18, 0.76, 4.7, 6.1, 7.1], "r²SCAN+rVV10": [-0.12, 0.84, 3.9, 5.4, 6.5], "optB88-vdW": [-0.23, 0.78, 4.5, 6.0, 7.0], "RPBE": [-0.22, 0.97, 2.5, 4.3, 5.6], "bonds_at_the_saddle": "Rh–C 2.26 Å, C–H 1.65 Å", "log10_prefactor": 12.8}, {"step": "Rh(CH2CHCH2)(CO)2* → Rh(CH2CHCH2)(CO)2(g)", "rev-vdW-DF2": [2.96, 2.96, -12.1, -6.8, -3.1], "r²SCAN+rVV10": [3.33, 3.33, -16.1, -10.0, -5.8], "optB88-vdW": [2.89, 2.89, -11.4, -6.2, -2.6], "RPBE": [1.47, 1.47, 3.7, 6.3, 8.1], "log10_prefactor": 19.2}], "Al(C2H5)3*": [{"step": "Al(C2H5)3* → Al(C2H5)2* + C2H5*", "values": "as above"}, {"step": "Al(C2H5)3* → Al(C2H5)3(g)", "rev-vdW-DF2": [1.74, 1.74, 1.0, 4.1, 6.3], "r²SCAN+rVV10": [1.99, 1.99, -1.6, 2.0, 4.5], "optB88-vdW": [1.72, 1.72, 1.2, 4.3, 6.4], "RPBE": [0.16, 0.16, 13.0, 13.1, 13.1], "log10_prefactor": 19.4}], "CH2CHCH2*": [{"step": "CH2CHCH2* → CH2CHCH* + H*", "rev-vdW-DF2": [0.54, 1.05, 3.1, 4.8, 6.0], "r²SCAN+rVV10": [0.45, 1.0, 3.7, 5.3, 6.4], "optB88-vdW": [0.61, 1.13, 2.3, 4.1, 5.4], "RPBE": [0.67, 1.18, 1.8, 3.7, 5.1], "bonds_at_the_saddle": "C–H 1.65 Å", "log10_prefactor": 14.1}], "CO*": [{"step": "CO* → CO(g)", "values": "as above"}, {"step": "CO* → C* + O*", "rev-vdW-DF2": [1.41, 2.69, -16.0, -11.1, -7.7], "r²SCAN+rVV10": [1.41, 2.88, -17.9, -12.7, -9.0], "optB88-vdW": [1.26, 2.67, -15.8, -10.9, -7.5], "RPBE": [1.98, 3.08, -20.1, -14.5, -10.6], "bonds_at_the_saddle": "C–O 1.78 Å", "log10_prefactor": 12.6}], "C2H5*": [{"step": "C2H5* → C2H4* + H*", "values": "as above"}, {"step": "C2H5* → CH3CH* + H*", "rev-vdW-DF2": [0.09, 0.55, 7.9, 8.7, 9.2], "r²SCAN+rVV10": [0.01, 0.5, 8.4, 9.1, 9.6], "optB88-vdW": [0.22, 0.67, 6.5, 7.6, 8.3], "RPBE": [0.26, 0.69, 6.4, 7.4, 8.2], "bonds_at_the_saddle": "C–H 1.68 Å", "log10_prefactor": 13.5}, {"step": "C2H5* → CH2* + CH3*", "rev-vdW-DF2": [0.54, 1.31, -1.1, 1.2, 2.9], "r²SCAN+rVV10": [0.39, 1.28, -0.8, 1.5, 3.1], "optB88-vdW": [0.66, 1.41, -2.1, 0.4, 2.2], "RPBE": [0.8, 1.5, -3.1, -0.4, 1.4], "bonds_at_the_saddle": "C–C 2.04 Å", "log10_prefactor": 12.8}]}, "the_precursor_alone": {"about": "One dose and purge of the precursor on the clean face at 400 °C, in rev-vdW-DF2's simulation.", "gases_given_off_less_taken_up_per_nm2": {"CO(g)": 9.9, "H2(g)": 5.1, "Rh(CH2CHCH2)(CO)2(g)": -5.0, "C2H2(g)": 0.96, "CH3CHCH2(g)": 0.77}, "left_on_each_nm2": {"CH2CCH*": 2.7, "C2*": 1.3, "Rh*": 0.51}, "one_of_its_routes": "Rh(CH2CHCH2)(CO)2(g) → Rh(s) + CH2CCH* + 2 CO(g) + H2(g)", "steps": [{"step": "Rh(CH2CHCH2)(CO)2(g) → Rh(CH2CHCH2)(CO)2*", "values": "as above"}, {"step": "Rh(CH2CHCH2)(CO)2* → Rh(CO)2* + CH2CHCH2*", "values": "as above"}, {"step": "Rh(CO)2* → Rh(CO)* + CO*", "rev-vdW-DF2": [0.37, 0.65, 6.3, 7.5, 8.4], "r²SCAN+rVV10": [0.34, 0.61, 6.8, 8.0, 8.8], "optB88-vdW": [0.32, 0.63, 6.5, 7.7, 8.5], "RPBE": [0.16, 0.62, 6.7, 7.8, 8.6], "bonds_at_the_saddle": "Rh–C 2.63 Å", "log10_prefactor": 13.3}, {"step": "CH2CHCH2* → CH2CHCH* + H*", "values": "as above"}, {"step": "CH2CHCH* → CH2CCH* + H*", "rev-vdW-DF2": [-0.43, 0.82, 5.6, 6.9, 7.9], "r²SCAN+rVV10": [-0.51, 0.85, 5.4, 6.7, 7.6], "optB88-vdW": [-0.33, 0.89, 4.9, 6.3, 7.3], "RPBE": [-0.35, 0.94, 4.4, 5.9, 7.0], "bonds_at_the_saddle": "C–H 1.49 Å", "log10_prefactor": 14.1}, {"step": "Rh(CO)* → Rh* + CO*", "rev-vdW-DF2": [0.17, 0.42, 8.1, 8.8, 9.4], "r²SCAN+rVV10": [0.16, 0.38, 8.6, 9.2, 9.7], "optB88-vdW": [0.18, 0.46, 7.7, 8.5, 9.1], "RPBE": [0.15, 0.56, 6.6, 7.6, 8.4], "bonds_at_the_saddle": "Rh–C 2.50 Å", "log10_prefactor": 12.6}, {"step": "CO* → CO(g)", "times": "2", "values": "as above"}, {"step": "2 H* → H2*", "values": "as above"}, {"step": "H2* → H2(g)", "values": "as above"}, {"step": "Rh* → Rh(s)", "values": "as above"}]}, "by_thermodynamics": {"about": "Each reactant's most favourable overall reaction by itself or with the film, whatever its rate, among the calculated solids and this network's gases, by rev-vdW-DF2's free energy at 300 °C.", "Rh(CH2CHCH2)(CO)2": {"reaction": "4/3 RhAl(s) + Rh(CH2CHCH2)(CO)2(g) → 2/3 Al2O3(s) + 7/3 Rh(s) + 15/4 C(s) + 5/4 CH4(g)", "electronic energy, and free energy at 200, 300 and 400 °C with each gas at 1 bar, in eV": {"rev-vdW-DF2": [-6.98, -6.38, -6.26, -6.13], "r²SCAN+rVV10": [-7.45, -6.85, -6.73, -6.6], "optB88-vdW": [-7.31, -6.71, -6.59, -6.46], "RPBE": [-4.57, -3.97, -3.85, -3.72]}, "agreement": "The functionals agree on the sign at 300 °C, where they differ by up to 2.88 eV, or 49% of its mean size."}, "Al(C2H5)3": {"reaction": "Al(C2H5)3(g) → 1/4 Al4C3(s) + 3/2 C(s) + 15/4 CH4(g)", "electronic energy, and free energy at 200, 300 and 400 °C with each gas at 1 bar, in eV": {"rev-vdW-DF2": [-2.5, -4.0, -4.27, -4.53], "r²SCAN+rVV10": [-2.67, -4.17, -4.44, -4.7], "optB88-vdW": [-2.47, -3.97, -4.24, -4.5], "RPBE": [-2.22, -3.72, -3.99, -4.25]}, "agreement": "The functionals agree on the sign at 300 °C, where they differ by up to 0.45 eV, or 11% of its mean size."}}, "decomposition_in_the_gas": {"method": "Single points in Gaussian bases in our DFT code, on PBE0-D3(BJ) structures, for the single steps that a search with the learned potential OrbMol-v2 found likeliest. Saddles have transition-state theory's rates, and bonds that break without one a ceiling, from rejoining at every collision. The rates are for 10 Pa of the vapour in 100 Pa of N2, and are forward ones alone, so less is lost where the products rejoin. Surfaces, chains and routes of several steps aren't counted, and can be far faster. Against 5 measured rates of silanes' and aluminium alkyls' eliminations at high pressure, the rates were off by a mean factor of 18.1 in ωB97M-V, 19.8 in PBE0-D3(BJ) and 86.0 in r²SCAN-D4. As free-energy barriers, in ωB97M-V, 8 differences between them of over 0.2 eV (0.68 on average) were 29% off, and 100% had the right sign. So ωB97M-V missed our pass mark (tenfold, with differences under 50% off and 85% right in sign). No transition metal's rate was checked, nor the slowing at low pressure. These rates aren't in the simulation.", "Rh(CH2CHCH2)(CO)2": {"fastest_at_400_°C": "Rh(CH2CHCH2)(CO)2 → Rh(CH2CHCH2)(CO) + CO", "log10 of a ceiling on the calculated channels' forward rate per second at 200, 300 and 400 °C": {"ωB97M-V": [-1.3, 1.8, 3.7], "PBE0-D3(BJ)": [-3.8, 0.0, 2.5], "r²SCAN-D4": [-5.3, -1.3, 1.5], "ωB97M(2)": [-3.3, 0.4, 2.8], "CCSD(T)": [-2.2, 1.2, 3.3]}}, "Al(C2H5)3": {"fastest_at_400_°C": "Al(C2H5)3 → AlH(C2H5)2 + C2H4", "log10 of the calculated channels' forward rate per second at 200, 300 and 400 °C": {"ωB97M-V": [-1.5, 1.0, 2.8], "PBE0-D3(BJ)": [-0.8, 1.6, 3.3], "r²SCAN-D4": [0.5, 2.6, 4.2], "ωB97M(2)": [-2.0, 0.6, 2.4], "CCSD(T)": [-1.8, 0.8, 2.6]}}}}, "simulated_growth": {"about": "Simulated every 25 °C. Growth is the metal's atoms a nm² in the last cycle, and counts from 0.15. It's unlimited, as in chemical vapour deposition, if it's over 30 or if a dose of the precursor by itself still deposits over a quarter as much after 200 to 1,900 s of it, on the shared steps, which lack any traps or routes that this cycle's add. That deposit may then still be changing, by tenfold or more. What one reactant deposits otherwise is named at about that share, and etching is a net loss of the metal. Such rates assume an endless supply of gas. Self-limited growth needn't be saturated, since the cycle may clear the residues that stop a reactant by itself. A window is where growth is self-limited, the metal's share of the deposit is within 9 at.% of the film's, the precursor doesn't go on depositing with its residues, and no foreign solid is named. One is named only if it's favoured at the end of every dose (in unlimited growth, of the precursor's), among the elements and the incomplete set of compounds, nearly all binary, that were calculated. The face also has to hold over one atom a nm² of each of its foreign elements, even if only in whole ligands, so a solid may be favoured within a window too. Of several, the one that gains most for each of its atoms is named, though another may be more stable. All four functionals put every checked deposition from a halide, a carbonyl or RuO4 too far uphill, by about half of its enthalpy's mean size, so a lack of growth, or etching, may be false even where they agree.", "doubt": "The precursor's carbon has no sink in the model's main runs, so any that stays shuts the face, and limits the growth by assumption. A lack of deposition by the precursor alone, or a window's upper end, is therefore no sign that it's stable. In the other limit, if its carbon can also become graphite with no barrier, which may be too easy, the precursor alone first goes on depositing at 375 °C in rev-vdW-DF2. Only bare C atoms and chains become graphite, so any other fragments can jam the face, and delay that by over 100 K.", "rev-vdW-DF2": {"outcomes": {"50 °C": "no growth of RhAl, with solid C favoured", "75 °C": "no growth of RhAl", "100 to 375 °C": "no growth of RhAl, with solid C favoured", "400 to 575 °C": "no growth of RhAl, with solid C favoured; the co-reactant by itself, from the clean face, goes on depositing its own metal", "600 to 650 °C": "growth, off the film's composition, with solid C favoured; the co-reactant by itself, from the clean face, goes on depositing its own metal"}, "°C": [100, 150, 200, 250, 300, 350, 400], "Rh in a cycle": [0.0057, 0, 0, 0, 0, 0.058, 0.047], "Al in a cycle": [0, 0, 0, 0.028, 0, 0.061, 0.061], "Rh from the precursor alone, with no sink for its carbon": [0, 0, 0, 0, 0, 0.023, 0.025], "Rh from the precursor alone, if its residues can form solids, and its carbon graphite, with no barrier": [0, 0, 0, 0, 0, 0.028, 5.0], "atoms from Al(C2H5)3 alone, in one dose after a long exposure of the clean face": [0, 0, 0.0085, 0.019, 0.011, 0.064, 0.18], "still_changing_in_the_last_cycle": "350 to 425 °C", "earlier_cycles_that_did_grow_where_the_last_doesn't,_if_ten_or_more": {"100 °C": 10, "375 °C": 52, "400 °C": 42}, "C left in broken ligands by its first dose": [0.21, 5.2, 6.9, 12, 12, 12, 11], "at_400_°C_where_the_cycles_give_no_growth": {"left_on_each_nm2": {"Al*": 12, "C2*": 5.7, "Al(C2H5)*": 4.4, "Al(CH2CHCH2)*": 0.27}, "most_limiting_step": "CHC* + H* → C2H2*, in the dose and purge of Al(C2H5)3. Its barrier on the bare face is 1.03 eV. Made ten times faster both ways, it raises the growth a few cycles later from 0.039 to 0.93, the most of 21 tried that pile up no residue. Over the last 20 of 200 more cycles the mean growth is 1.4 with that haste, and 0.0087 without."}}, "r²SCAN+rVV10": {"outcomes": {"50 °C": "no growth of RhAl", "75 °C": "no growth of RhAl, with solid C favoured", "100 to 150 °C": "no growth of RhAl", "175 to 250 °C": "no growth of RhAl, with solid C favoured", "275 to 425 °C": "no growth of RhAl, with solid C favoured; the co-reactant by itself, from the clean face, goes on depositing its own metal", "450 to 625 °C": "growth, off the film's composition, with solid C favoured; the co-reactant by itself, from the clean face, goes on depositing its own metal", "650 °C": "the cycles deposit an excess of the co-reactant's metal, off the film's composition, with solid C favoured; the co-reactant by itself, from the clean face, goes on depositing its own metal"}, "°C": [100, 150, 200, 250, 300, 350, 400], "Rh in a cycle": [0, 0.0077, 0, 0, 0, 0, 0.059], "Al in a cycle": [0, 0.015, 0, 0, 0, 0, 0.06], "Rh from the precursor alone, with no sink for its carbon": [0.0062, 0.011, 0.0088, 0, 0, 0, 0.0093], "Rh from the precursor alone, if its residues can form solids, and its carbon graphite, with no barrier": [0.0062, 0.011, 0.0088, 0, 0, 0, 0.014], "atoms from Al(C2H5)3 alone, in one dose after a long exposure of the clean face": [0, 0, 0, 0.11, 0.69, 2.5, 5.9], "still_changing_in_the_last_cycle": "100 °C", "earlier_cycles_that_did_grow_where_the_last_doesn't,_if_ten_or_more": {"100 °C": 27}, "C left in broken ligands by its first dose": [0.45, 4.3, 4.7, 9.2, 12, 12, 12], "at_400_°C_where_the_cycles_give_no_growth": {"left_on_each_nm2": {"Al*": 3.8, "Al(C2H5)*": 3.6, "CH2CCH*": 3.2, "C2*": 1.2}, "most_limiting_step": "CHCHCH* → C2H2* + CH*, in the dose and purge of Al(C2H5)3. Its barrier on the bare face is 1.29 eV. Made ten times faster both ways, it raises the growth a few cycles later from 0.059 to 0.46, the most of 18 tried that pile up no residue. Over the last 20 of 200 more cycles the mean growth is 0.44 with that haste, and 0.048 without."}}, "optB88-vdW": {"outcomes": {"50 °C": "no growth of RhAl", "75 to 625 °C": "no growth of RhAl, with solid C favoured", "650 °C": "no growth of RhAl, with solid C favoured; the co-reactant by itself, from the clean face, goes on depositing its own metal"}, "°C": [100, 150, 200, 250, 300, 350, 400], "Rh in a cycle": [0.014, 0, 0, 0.014, 0.0087, 0.12, 0.0076], "Al in a cycle": [0.013, 0, 0, 0.036, 0.0087, 0.12, 0.0083], "Rh from the precursor alone, with no sink for its carbon": [0, 0, 0, 0, 0, 0.026, 0.028], "Rh from the precursor alone, if its residues can form solids, and its carbon graphite, with no barrier": [0, 0, 0, 0, 0, 0.029, 5.5], "still_changing_in_the_last_cycle": "100, 250, 350 to 400 and 550 to 600 °C", "earlier_cycles_that_did_grow_where_the_last_doesn't,_if_ten_or_more": {"100 °C": 18, "375 °C": 83, "400 °C": 30}, "C left in broken ligands by its first dose": [0.0087, 6.9, 8.9, 12, 12, 12, 9.8], "at_400_°C_where_the_cycles_give_no_growth": {"left_on_each_nm2": {"C2*": 6.0, "Al(C2H5)*": 3.4, "Al*": 3.3, "Al(CH2CHCH2)*": 1.0}, "most_limiting_step": "CHC* + H* → C2H2*, in the dose and purge of Al(C2H5)3. Its barrier on the bare face is 1.06 eV. Made ten times faster both ways, it raises the growth a few cycles later from 0.0056 to 0.038, the most of 20 tried that pile up no residue. Over the last 20 of 200 more cycles the mean growth is 0.56 with that haste, and 0.00041 without."}}, "RPBE": {"outcomes": {"50 to 650 °C": "no growth of RhAl, with solid C favoured"}, "°C": [100, 150, 200, 250, 300, 350, 400], "Rh in a cycle": [0, 0, 0, 0, 0, 0, 0], "Al in a cycle": [0, 0, 0, 0, 0, 0, 0], "Rh from the precursor alone, with no sink for its carbon": [0, 0, 0, 0, 0, 0.014, 0.011], "Rh from the precursor alone, if its residues can form solids, and its carbon graphite, with no barrier": [0, 0, 0, 0, 0, 7.1], "earlier_cycles_that_did_grow_where_the_last_doesn't,_if_ten_or_more": {"100 °C": 17}, "C left in broken ligands by its first dose": [0.091, 6.6, 12, 12, 12, 12, 9.8], "at_400_°C_where_the_cycles_give_no_growth": {"left_on_each_nm2": {"C2*": 4.0, "Rh*": 1.9, "Al(C2H5)*": 0.21}, "most_limiting_step": "CHC* + H* → C2H2*, in the dose and purge of Al(C2H5)3. Its barrier on the bare face is 0.97 eV. Made ten times faster both ways, it raises the growth a few cycles later from 0.00027 to 0.0032, the most of 3 tried that pile up no residue. Over the last 20 of 200 more cycles the mean growth is 0.037 with that haste, and 0.0002 without."}}, "rev-vdW-DF2, if every adsorbate crowds every other": {"50 °C": "no growth of RhAl", "75 to 300 °C": "no growth of RhAl, with solid C favoured", "325 to 650 °C": "unlimited growth, off the film's composition, with solid C favoured"}}, "one_simulated_cycle": {"about": "Cycle 100 of rev-vdW-DF2's simulation at 400 °C, on each nm². Only the largest amounts are given.", "doses": [{"dose": "Rh(CH2CHCH2)(CO)2", "gases_given_off_less_taken_up": {"CO(g)": 0.093, "Rh(CH2CHCH2)(CO)2(g)": -0.047, "H2(g)": 0.046, "C2H2(g)": 0.029}, "left_after_its_purge": {"Al*": 12, "C2*": 5.7, "Al(C2H5)*": 4.4, "Al(CH2CHCH2)*": 0.27, "CH2CCH*": 0.2}, "change_in_solids": {"RhAl(s)": 0.077}}, {"dose": "Al(C2H5)3", "gases_given_off_less_taken_up": {"C2H4(g)": 0.18, "H2(g)": 0.099, "Al(C2H5)3(g)": -0.061, "C2H2(g)": 0.041}, "left_after_its_purge": {"Al*": 12, "C2*": 5.7, "Al(C2H5)*": 4.4, "Al(CH2CHCH2)*": 0.27, "CH2CCH*": 0.17}, "change_in_solids": {"RhAl(s)": -0.038}}]}, "simulated_window_up_to_400_°C": {"rev-vdW-DF2": "none", "r²SCAN+rVV10": "none", "optB88-vdW": "none", "RPBE": "none", "agreement": "No functional has one.", "rev-vdW-DF2, if every adsorbate crowds every other": "none"}}